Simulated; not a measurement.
{"formula": "LaAuSnS", "space_group": "R-3m", "property": "band gap", "method": {"name": "HSE06, without phonons or spin–orbit coupling, but for the values that name the coupling", "program": "dft", "known_error": "In our tests HSE06 closed several narrow gaps, of up to 0.3 eV, and an optical one of 0.75 eV. A zero can also be false where the real crystal has a lower symmetry."}, "notes": ["The calculation keeps the crystal's symmetry, so it could miss a gap that needs orbitals or charges to order, or atoms to pair."], "structure": {"cell": {"a": 4.611, "c": 34.774}, "sites": [["La", "6c", 0, 0, 0.1118], ["Au", "6c", 0, 0, 0.3814], ["Sn", "6c", 0, 0, 0.2995], ["S", "6c", 0, 0, 0.1966]], "relaxed_in": "r²SCAN+rVV10", "starting_structure": "a calculated one from the Alexandria database"}, "values": {"band_gap_eV": 0.0, "band_gap_with_spin_orbit_eV": 0.0}, "ground_state": {"method": "r²SCAN+rVV10", "program": "dft", "energy_above_hull_meV_per_atom": 124, "band_gap_eV": 0.0, "band_gap_with_spin_orbit_eV": 0.0, "magnetic_order": "none"}, "notes_on_the_results": {"notes": ["When HSE06 is made self-consistent with spin–orbit coupling, there is still no gap.", "The remaining notes are on the crystal's structure and ground state.", "Spin–orbit coupling takes the ground state's density of states at the Fermi level from 0.25 to 0.30 per eV per atom."]}, "run_times": {"this_property": ["HSE06 single point with band energies (8 atoms, 100 k-points, bands at 6 k-points): 27 s on 16 vCPUs (AMD EPYC).", "r²SCAN+SOC single point with band energies (8 atoms, 147 k-points, with a search for the band edges over many further k-points): 23 s on 16 vCPUs (AMD EPYC).", "HSE06+SOC single point with band energies (8 atoms, 100 k-points, bands at 4 k-points): 3.9 min on 32 vCPUs (Intel Xeon).", "r²SCAN single point, 2 runs (8 atoms): 7 s (50 k-points) and 28 s (512 k-points) on 4 vCPUs (Intel Xeon).", "r²SCAN single point with band energies (8 atoms, 338 k-points, bands at 126 k-points): 7 s on 16 vCPUs (AMD EPYC).", "Together these used 2.4 vCPU-hours."]}}